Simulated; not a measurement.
{"material": "BiITe on WS₂", "family": "stacked monolayers of unlike semiconductors", "design": {"first": "WS2", "second": "BiITe"}, "what": "The band offsets of one monolayer on another. The barrier for an electron is the second sheet's conduction edge less the first's, and for a hole the first's valence edge less the second's. Where a sheet's two faces are of different elements, the one named last faces the other sheet. A polar sheet's free structure may be given either way up. No sheet's stability was tested. Structures are Cartesian, in Å.", "method": "The programs are VASP 6.6.1 (our patched build r9) and our DFT code, both without spin polarisation. Each free sheet is relaxed in r²SCAN+rVV10 in VASP, within its structure type, after a rough relaxation in PBEsol. Its band edges against the vacuum are from HSE06 in VASP, plus a shift by spin–orbit coupling. Its r²SCAN edges, which are given for comparison, are also VASP's, without the coupling. For WS₂, the spin–orbit shift is from r²SCAN in VASP. For BiITe, the spin–orbit shift is the difference between HSE06's bands with and without the coupling, in our DFT code. That sheet's bands are then interpolated onto a finer k-mesh, with the help of r²SCAN's bands with the coupling, also from our DFT code. The rise in the vacuum level across BiITe is from HSE06 in VASP, plus what the coupling adds to it in our DFT code's HSE06. A slightly strained common cell gives the spacing, the binding and the dipole that joining makes, which is added to the offsets. The stack is relaxed in r²SCAN+rVV10 in VASP, with no dipole correction. Its binding and dipole are from single points in r²SCAN+rVV10 in our DFT code, with a dipole correction and without spin–orbit coupling. The common cell stands for a twisted or incommensurate stack, on which the spacing and binding depend. The sheets' mixing of states and screening of each other are left out, as are excitons, and an alloy is one ordered cell. The check against measurements used only VASP, with spin–orbit shifts from r²SCAN, so the steps in our DFT code are untested against measurement.", "check_against_measurements": {"summary": "No barrier for electrons was scored against a measurement in this family. Five between dichalcogenides of Mo, W or Pt were missed by 0.07 eV on average (Baranowski 2017, Li 2021, Catanzaro 2023, Zhao 2024, Zhang 2025). The one that was found for another sheet, from MoS₂ into BN, is converted from two measurements for holes that disagree (Xing 2020, Huberich 2026), and the calculation is 1.3 eV under their mean. The barrier for holes failed its check, mostly through doubtful measurements that it missed by up to 2.8 eV, as from WSe₂ into SnS₂ (Zribi 2019). It was 0.4 to 0.5 eV too small into BN from three dichalcogenides (Ulstrup 2019, Sushko 2020, Magorrian 2022), and 0.4 too large from MoSe₂ into PbI₂ (Xiao 2020). From WS₂ into GaS it is 0.97 eV, against 0.58 for stoichiometric GaS and 0.92 for a sulphur-poor film (Lu 2021). The least change below is a guess from those misses. No binding energy was checked.", "properties": {"barrier for electrons": {"bar": "unchecked", "least_change_taken_as_resolved": "0.6 eV"}}, "failed": {"barrier for holes": "an error in a change of 1.12 eV, against a bar of 0.35 and 1.07 for predicting no change, mostly through three doubtful measurements among nine"}}, "caution": "Some of these results are doubtful; see the notes after them.", "first": {"name": "WS2", "formula": "WS2", "structure_type": "trigonal prisms, like MoS₂", "edges_against_the_facing_vacuum_eV": {"r2SCAN": {"valence": -5.894, "conduction": -3.929}, "HSE06": {"valence": -6.093, "conduction": -3.777}, "HSE06_with_spin_orbit_shift": {"valence": -5.878, "conduction": -3.834}}, "edges_in_this_cell's_zone": ["K", "K"], "gap_eV": 2.044, "least_direct_gap_eV": 2.044, "vacuum_rise_from_far_to_facing_side_eV": -0.0, "before_relaxing": {"symbols": ["S", "W", "S"], "cell": [[3.1702, 0.0, 0.0], [-1.5851, 2.745474, 0.0], [0.0, 0.0, 17.166287]], "positions": [[0.0, 1.830316, 7.0], [0.0, 0.0, 8.583144], [0.0, 1.830316, 10.166287]]}, "relaxed": {"symbols": ["S", "W", "S"], "cell": [[3.173337, 0.0, 0.0], [-1.586668, 2.74819, 0.0], [0.0, 0.0, 17.126216]], "positions": [[-0.0, 1.832127, 7.0], [-0.0, 0.0, 8.563108], [-0.0, 1.832127, 10.126216]]}}, "second": {"name": "BiITe", "formula": "BiTeI", "structure_type": "octahedra, like CdI₂", "edges_against_the_facing_vacuum_eV": {"r2SCAN": {"valence": -5.803, "conduction": -3.918}, "HSE06": {"valence": -5.993, "conduction": -3.869}, "HSE06_with_spin_orbit_shift": {"valence": -5.725, "conduction": -4.751}}, "edges_in_this_cell's_zone": ["0.24 Å⁻¹ from Γ", "0.07 Å⁻¹ from Γ"], "gap_eV": 0.974, "least_direct_gap_eV": 1.144, "vacuum_rise_from_far_to_facing_side_eV": -0.572, "before_relaxing": {"symbols": ["I", "Bi", "Te"], "cell": [[4.3043, 0.0, 0.0], [-2.15215, 3.727633, 0.0], [0.0, 0.0, 17.378938]], "positions": [[0.0, 2.485089, 7.0], [0.0, 0.0, 8.698362], [2.15215, 1.242544, 10.378938]]}, "relaxed": {"symbols": ["I", "Bi", "Te"], "cell": [[4.355657, 0.0, 0.0], [-2.177829, 3.77211, 0.0], [0.0, 0.0, 17.788384]], "positions": [[-0.0, 2.51474, 7.0], [-0.0, 0.0, 9.077752], [2.177829, 1.25737, 10.788384]]}}, "alignment": "type I, with both carriers lowest in BiITe", "barriers_from_first_into_second_eV": {"electron": -0.953, "hole": -0.117}, "stack": {"principal_strains": [[0.0036, 0.0036], [-0.0036, -0.0036]], "spacing_A": 3.562, "rigid_binding_meV_per_A2": 13.74, "rise_of_second_sheet_by_the_dipole_eV": -0.037, "before_relaxing": {"symbols": ["S", "W", "S", "S", "W", "S", "S", "W", "S", "S", "W", "S", "S", "W", "S", "S", "W", "S", "S", "W", "S", "S", "W", "S", "S", "W", "S", "S", "W", "S", "S", "W", "S", "S", "W", "S", "S", "W", "S", "I", "Bi", "Te", "I", "Bi", "Te", "I", "Bi", "Te", "I", "Bi", "Te", "I", "Bi", "Te", "I", "Bi", "Te", "I", "Bi", "Te"], "cell": [[11.48288, 0.0, 0.0], [5.741441, 9.944467, 0.0], [0.0, 0.0, 24.4066]], "positions": [[10.157934, 7.904577, 7.0], [8.832986, 9.179508, 8.563108], [10.157934, 7.904577, 10.126216], [13.249478, 7.139618, 7.0], [11.92453, 8.414549, 8.563108], [13.249478, 7.139618, 10.126216], [4.858143, 6.374659, 7.0], [15.016075, 7.64959, 8.563108], [4.858143, 6.374659, 10.126216], [7.949687, 5.6097, 7.0], [6.624739, 6.884631, 8.563108], [7.949687, 5.6097, 10.126216], [11.041232, 4.844741, 7.0], [9.716284, 6.119672, 8.563108], [11.041232, 4.844741, 10.126216], [2.649896, 4.079782, 7.0], [12.807828, 5.354713, 8.563108], [2.649896, 4.079782, 10.126216], [5.741441, 3.314822, 7.0], [4.416493, 4.589754, 8.563108], [5.741441, 3.314822, 10.126216], [8.832985, 2.549863, 7.0], [7.508037, 3.824795, 8.563108], [8.832985, 2.549863, 10.126216], [11.92453, 1.784904, 7.0], [10.599582, 3.059836, 8.563108], [11.92453, 1.784904, 10.126216], [3.533194, 1.019945, 7.0], [2.208246, 2.294877, 8.563108], [3.533194, 1.019945, 10.126216], [6.624739, 0.254986, 7.0], [5.299791, 1.529918, 8.563108], [6.624739, 0.254986, 10.126216], [15.457725, 9.434495, 7.0], [8.391335, 0.764959, 8.563108], [15.457725, 9.434495, 10.126216], [7.066389, 8.669536, 7.0], [0.0, 0.0, 8.563108], [7.066389, 8.669536, 10.126216], [11.79288, 6.799645, 17.4066], [13.433292, 8.693829, 15.328848], [10.972675, 9.167376, 13.618216], [10.972674, 2.537731, 17.4066], [12.613086, 4.431915, 15.328848], [10.152469, 4.905461, 13.618216], [7.691852, 5.379007, 17.4066], [9.332264, 7.273191, 15.328848], [6.871646, 7.746737, 13.618216], [6.871646, 1.117092, 17.4066], [8.512057, 3.011276, 15.328848], [6.05144, 3.484823, 13.618216], [3.590823, 3.958369, 17.4066], [5.231235, 5.852553, 15.328848], [14.253497, 6.326099, 13.618216], [8.512058, 9.640922, 17.4066], [4.411029, 1.590638, 15.328848], [1.950411, 2.064185, 13.618216], [15.893909, 8.220283, 17.4066], [0.31, 0.17, 15.328848], [9.332262, 0.643547, 13.618216]]}, "relaxed": {"symbols": ["S", "W", "S", "S", "W", "S", "S", "W", "S", "S", "W", "S", "S", "W", "S", "S", "W", "S", "S", "W", "S", "S", "W", "S", "S", "W", "S", "S", "W", "S", "S", "W", "S", "S", "W", "S", "S", "W", "S", "I", "Bi", "Te", "I", "Bi", "Te", "I", "Bi", "Te", "I", "Bi", "Te", "I", "Bi", "Te", "I", "Bi", "Te", "I", "Bi", "Te"], "cell": [[11.48288, 0.0, 0.0], [5.741441, 9.944467, 0.0], [0.0, 0.0, 24.48421]], "positions": [[10.157617, 7.903899, 7.004295], [8.834015, 9.179859, 8.562815], [10.155279, 7.899, 10.123065], [13.248973, 7.140588, 7.003783], [11.922827, 8.415655, 8.563099], [13.244451, 7.144208, 10.120567], [4.858321, 6.374905, 7.004687], [15.01568, 7.648149, 8.563551], [4.859612, 6.37379, 10.126046], [7.949049, 5.610563, 7.00459], [6.625199, 6.885604, 8.564825], [7.949064, 5.609229, 10.126688], [11.041739, 4.844566, 7.002947], [9.716061, 6.118207, 8.562574], [11.048329, 4.845125, 10.115105], [2.649511, 4.078443, 7.00431], [12.809857, 5.355561, 8.561157], [2.650541, 4.07981, 10.12565], [5.741276, 3.314878, 7.0], [4.415415, 4.590182, 8.561034], [5.738986, 3.313416, 10.106779], [8.832995, 2.550059, 7.004818], [7.508063, 3.825595, 8.561572], [8.83169, 2.551554, 10.125973], [11.924509, 1.785532, 7.004195], [10.599212, 3.059602, 8.5631], [11.919014, 1.783661, 10.123635], [3.532848, 1.019908, 7.004432], [2.207205, 2.294391, 8.565897], [3.534909, 1.019933, 10.125136], [6.626344, 0.254989, 7.004118], [5.299957, 1.528667, 8.560119], [6.626606, 0.25682, 10.124248], [15.457248, 9.433885, 7.003579], [8.392649, 0.764515, 8.564896], [15.460956, 9.428666, 10.119929], [7.066782, 8.669651, 7.003026], [-0.000496, 0.000493, 8.559915], [7.067621, 8.676313, 10.115817], [11.793357, 6.799807, 17.482777], [13.433577, 8.695013, 15.401576], [10.972907, 9.168242, 13.680301], [10.973831, 2.537227, 17.482654], [12.61402, 4.431515, 15.402192], [10.147181, 4.905935, 13.685311], [7.692184, 5.379777, 17.48421], [9.331498, 7.271959, 15.403116], [6.870263, 7.74083, 13.684637], [6.871623, 1.116173, 17.483463], [8.511529, 3.011657, 15.404732], [6.054875, 3.486584, 13.691082], [3.589038, 3.957587, 17.483374], [5.232099, 5.852581, 15.4047], [14.256624, 6.323942, 13.68136], [8.511672, 9.641511, 17.482541], [4.411491, 1.590702, 15.403313], [1.952597, 2.064948, 13.679985], [15.893831, 8.221168, 17.482986], [0.309205, 0.170085, 15.401621], [9.330556, 0.647623, 13.681942]]}}, "notes_on_the_results": {"warnings": ["One barrier is too near zero for this method to settle the type of alignment."]}, "run_times": ["HSE06 bands of a free sheet in our DFT code, on 12×12 k-points (3 atoms): 35 s on 16 vCPUs (Intel Xeon).", "HSE06 bands of a free sheet with spin–orbit coupling in our DFT code, on 12×12 k-points (3 atoms): 598 s on 16 vCPUs (Intel Xeon).", "r²SCAN bands of a free sheet with spin–orbit coupling in our DFT code, on 24×24 k-points (3 atoms): 79 s on 16 vCPUs (Intel Xeon).", "single point in r²SCAN+rVV10, in our DFT code, 3 runs (21 to 60 atoms): 22 to 46 s each on 8 vCPUs (AMD EPYC, Intel Xeon)."]}